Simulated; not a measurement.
{"formula": "K4Na2Fe(HF2)3F6", "space_group": "P2", "property": "magnetic ordering temperature, exchange couplings and magnons", "method": {"name": "r²SCAN+U (U = 2.5 eV on Fe) fit to collinear orders' energies, with a classical Monte Carlo", "program": "The DFT code and UppASD 6.0.2", "known_error": "On oxides and fluorides with a U it was mostly too low, and came within a quarter of the measured ordering temperature for 7 of 9 in our first test but only 1 of 11 in a second, where it gave 0.1 to 2 times the measured one, and it was far too high for a ferromagnetic iodide."}, "notes": ["These values belong to the calculated collinear order, which may well not be the real one, and another order would have others.", "The couplings are from the energies of collinear orders, with the relaxed crystal held. 14 runs were made, in cells of up to 44 atoms. The k-meshes have 16 to 18 points.", "The model leaves out anisotropy, which can hold a collinear order against a small gain.", "The Curie–Weiss temperature is much rougher than an ordering temperature, and can have the wrong sign where couplings compete.", "A coupling's neighbours are the number of such pairs that an atom of its first site has, on average.", "With the same couplings, quantum spins S would have mean-field and Curie–Weiss temperatures (S + 1)/S times as large as these classical ones.", "With a U the couplings and magnons may still be too strong. Classical spins order too low, which can hide that in the temperature.", "The remaining notes are on the crystal's structure and ground state.", "In our tests on five chlorides and bromides, the gap in r²SCAN with a U was up to 1.5 eV too narrow. We have tested no fluoride, whose gap may be several eV too narrow.", "r²SCAN+U can choose the wrong magnetic order, or give one to a crystal that really has none."], "caution": "Some of these results are doubtful; see the notes after them.", "structure": {"cell": {"a": 5.8, "b": 5.936, "c": 8.403, "beta": 94.08}, "sites": [["K", "2e", 0.0661, 0, 0.7619], ["K", "2e", 0.4795, 0.4865, 0.2656], ["Na", "1a", 0, 0.5109, 0], ["Na", "1d", 0.5, 0.9872, 0.5], ["Fe", "1b", 0, 0.4903, 0.5], ["H", "1c", 0.5, 0.2629, 0], ["H", "2e", 0.3618, 0.893, 0.1283], ["F", "2e", -0.0005, 0.4892, 0.7315], ["F", "2e", 0.237, 0.719, 0.5135], ["F", "2e", 0.2372, 0.2587, 0.5119], ["F", "2e", 0.2511, 0.7947, 0.0381], ["F", "2e", 0.3038, 0.2797, 0.9844], ["F", "2e", 0.4614, 0.9775, 0.2361]], "relaxed_in": "r²SCAN+U (U = 2.5 eV on Fe)", "starting_structure": "a calculated one from the Materials Project"}, "values": {"curie_temperature_K": null, "mean_field_temperature_K": null, "curie_weiss_temperature_K": -1.7, "model_keeps_the_order": false, "magnon_bandwidth_meV": null, "mean_spins_with_what_they_induce_μB": {"Fe": 5.0}, "chief_couplings": [{"pair": "Fe–Fe", "distance_Å": 5.8, "neighbours": 2, "J_meV": -0.12}, {"pair": "Fe–Fe", "distance_Å": 5.94, "neighbours": 2, "J_meV": -0.08}, {"pair": "Fe–Fe", "distance_Å": 8.3, "neighbours": 4, "J_meV": 0.0}, {"pair": "Fe–Fe", "distance_Å": 8.4, "neighbours": 2, "J_meV": 0.0}]}, "ground_state": {"method": "r²SCAN+U", "program": "dft", "energy_above_hull_meV_per_atom": 21, "magnetic_order": "ferromagnetic", "kind_of_order_is_decided_in_this_method": false}, "notes_on_the_results": {"notes": ["They are fitted to E = −Σ J e·e over pairs of unit vectors, so a positive J favours parallel spins. There are 4 couplings, out to 8.4 Å, which take in those of longer bonds. The fit misses the energies by 0.00 meV per spin, where those energies span 0.41 meV per spin. One of the orders lies 0.41 meV per spin below the calculated order.", "All of one atom's couplings add up to: Fe −0.43 meV.", "Cooled in UppASD, the model ends in another collinear order, 0.41 meV per spin below this order. In that state the Fe–Fe pairs at 5.80 Å that are parallel in this order have a mean cosine of −1.00, and the Fe–Fe pairs at 5.94 Å that are parallel in this order have a mean cosine of −1.00.", "In a classical Monte Carlo (UppASD) the cooled state orders at 0.81 K, against 1.5 K in mean field. Since that state isn't the collinear order that was calculated, neither of its temperatures is given as a value.", "The remaining notes are on the crystal's structure and ground state.", "The magnetic order is undecided, since the lowest states are too close to rank with confidence.", "The gap depends on the order: in r²SCAN+U and on the same k-points, another state, with opposed spins and no net moment, has a gap that is 0.11 eV wider."]}, "run_times": {"this_property": ["r²SCAN+U single point, 14 runs (44 atoms, spin-polarised): from 16 s (16 k-points) to 34 s (18 k-points) on 16 vCPUs (Intel Xeon), summing to 5.4 min.", "UppASD, classical Heisenberg Monte Carlo temperature scan with the model's ground state (1 spin and 5 couplings per cell, supercells of some thousands of spins): 26 s on 16 vCPUs (AMD EPYC).", "Together these used 93 vCPU-minutes."]}}